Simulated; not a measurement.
{"formula": "MoSeS", "space_group": "P6_3mc", "property": "doping limits", "method": {"name": "r²SCAN+rVV10 supercells of the charged native defects, at one k-point, corrected for their size, and set against HSE06's band edges", "program": "VASP 6.6.1, with our DFT code for the band edges and the permittivity, and pydefect 0.10.1 for the correction", "known_error": "Where two crystals' limits differed by 0.75 eV or more, the one with the lower value had reached the higher measured carrier density in 26 of 26 p-type pairs, mostly against three oxides, and 36 of 47 n-type ones, and in wide gaps the limits can be too hopeful by 0.7 eV or more."}, "notes": ["The limits are from vacancies of Mo, Se and S; interstitial Mo, Se and S; the antisites S on Mo, Se on Mo, Mo on S and Mo on Se. Net charges are in brackets, with any spin. With its electrons paired, each is taken at its usual charges, or, if it has none, at growing charges of both signs, up to one that is too great for it, and beyond 4 only as far as its ions' full charges lead. Unpaired electrons are tried where one of those states has a level for them. A listed state needn't be the defect's stable one anywhere in the gap, and at a high charge may include carriers that the host traps beside it. The supercell has 54 atoms, and its images lie 9.7 Å apart. There, at one mean-value k-point, away from Γ, VASP relaxed 82 defect structures with PBEsol, and then, with r²SCAN+rVV10, each defect's best at each charge that it held. A relaxation stops, often at its first step in the second functional, once it is predicted to gain under 4 meV more in the first or 8 meV in the second, and that gain is counted. One that runs out of steps may have up to 50 meV left. The size correction (after Kumagai and Oba) uses a static permittivity of 6.4 to 15.8 by axis.", "A limit is the Fermi level at which the first of these native defects costs nothing, and says nothing of whether a dopant dissolves or is shallow."], "caution": "The crystal's structure or ground state is in some doubt; see the notes after the results.", "values": {"host_band_gap_eV": 1.36, "p_type_limit_above_valence_band_eV": -1.42, "n_type_limit_below_conduction_band_eV": -0.93, "growth_for_these_limits": "the best for each doping"}, "structure": {"cell": {"a": 3.238, "c": 12.733}, "sites": [["Mo", "2b", "1/3", "2/3", 0], ["Se", "2b", "1/3", "2/3", 0.367], ["S", "2b", "1/3", "2/3", 0.6195]], "relaxed_in": "r²SCAN+rVV10", "starting_structure": "a calculated one from the Open Quantum Materials Database"}, "ground_state": {"method": "r²SCAN+rVV10", "program": "our DFT code", "energy_above_hull_meV_per_atom": 6, "magnetic_order": "none"}, "notes_on_the_results": {"notes": ["Aligned by the mean electrostatic potential, HSE06's valence-band top lies 0.24 eV below r²SCAN+rVV10's, and its conduction-band bottom 0.19 eV above r²SCAN+rVV10's, whose gap is 0.93 eV with the supercell's settings. The chemical potentials are bounded by the crystal's competing phases, calculated in our DFT code with r²SCAN+rVV10 at 0 K. Any lower form of its own formula is ignored. These energies put the crystal 6 meV per atom above its competing phases of other formulas, which is within the functional's error, so it is taken as level with them, which narrows the chemical potentials' range or fixes them.", "p-type limit: −1.42 eV, counted from the valence-band top into the gap, and so inside the band. Only with the Fermi level there would interstitial Mo (4+) cost nothing. This is with chemical potentials, counted from the elements at 0 K, of −2.27 eV for Mo, 0.00 eV for Se and −0.35 eV for S, in equilibrium with elemental Se, solid MoS₂ from the Materials Project and solid Mo₃Se₄S₂ from our own calculations.", "In that growth, with the Fermi level at the valence-band top, the formation energies, in the order in which the donors would pin it, are 5.69 eV for interstitial Mo (4+), 4.36 eV for interstitial Mo (3+, spin 3/2), 4.11 eV for Se on Mo (2+), 5.35 eV for interstitial Mo (2+), 6.61 eV for Mo on Se (2+), 7.10 eV for Mo on S (2+), 3.82 eV for Se on Mo (+, spin 1/2), 4.34 eV for S on Mo (+, spin 1/2), 5.83 eV for interstitial Mo (+, spin 1/2), 6.35 eV for Mo on Se (+, spin 1/2) and 6.89 eV for Mo on S (+, spin 1/2). Where a defect costs more at a greater charge, by these energies it never takes that charge with the Fermi level in the gap. Interstitial Mo (4+) has 3 S at 2.27 to 2.47 Å and 3 Se at 2.51 to 2.72 Å.", "n-type limit: −0.93 eV, counted from the conduction-band bottom into the gap, and so inside the band. Only with the Fermi level there would the Se vacancy (2−) and the Mo vacancy (5−, spin 1/2) cost nothing. This is with chemical potentials, counted from the elements at 0 K, of −0.94 eV for Mo, −0.66 eV for Se and −1.02 eV for S, in equilibrium with solid MoS₂ from the Materials Project and solid Mo₃Se₄S₂ from our own calculations. The limit depends on how stable solid Mo₃Se₄S₂ really is, for which only a predicted structure was used.", "In that growth, with the Fermi level at the conduction-band bottom, the formation energies, in the order in which the acceptors would pin it, are 1.87 eV for the Se vacancy (2−), 4.67 eV for the Mo vacancy (5−, spin 1/2), 4.19 eV for the Mo vacancy (4−, spin 1), 2.20 eV for the S vacancy (2−), 4.05 eV for the Mo vacancy (3−, spin 3/2), 6.26 eV for Mo on S (4−), 1.69 eV for the Se vacancy (−, spin 1/2), 3.93 eV for interstitial S (2−), 1.98 eV for the S vacancy (−, spin 1/2), 4.10 eV for interstitial Se (2−), 4.92 eV for Se on Mo (2−), 5.24 eV for S on Mo (2−), 5.63 eV for Mo on S (2−), 4.33 eV for interstitial S (−, spin 1/2), 4.46 eV for interstitial Se (−, spin 1/2), 4.57 eV for Mo on S (−, spin 3/2), 5.09 eV for Se on Mo (−, spin 1/2), 5.39 eV for S on Mo (−, spin 1/2) and 5.40 eV for Mo on Se (−, spin 1/2). Where a defect costs more at a greater charge, by these energies it never takes that charge with the Fermi level in the gap. Around the Se vacancy (2−), its 3 nearest Mo (at first 2.52 Å away) move by under 0.05 Å on average.", "The S vacancy (2+), the S vacancy (+), the Se vacancy (2+), the Se vacancy (+), interstitial Mo (5+), S on Mo (2+), Se on Mo (4+), Se on Mo (3+), Mo on S (4+), Mo on S (3+), Mo on Se (4+) and Mo on Se (3+) are left out, since each doesn't hold that charge here, and takes electrons from the valence band or from distant atoms. S on Mo (4−), S on Mo (3−), Se on Mo (4−), Se on Mo (3−), Mo on S (3−), Mo on Se (2−), Mo on Se (4−) and Mo on Se (3−) are left out, since each doesn't hold that charge here, and gives electrons to the conduction band or to distant atoms. Whether a defect holds a charge was tested only in PBEsol or r²SCAN, so a state that is left out might be held with the Fermi level between r²SCAN's band edge and HSE06's. Both limits lie beyond r²SCAN's own band edges, so such a state could pin the Fermi level sooner. A hole or an electron in a wide orbital that is made of a band's own states is taken to move with that band's edge from r²SCAN to HSE06. The formation energies above include that change, which is 0.24 eV for S on Mo (+, spin 1/2), 0.49 eV for Se on Mo (2+), 0.24 eV for Se on Mo (+, spin 1/2), 0.38 eV for the Mo vacancy (5−, spin 1/2), 0.38 eV for Mo on S (2−), 1.14 eV for Mo on S (4−) and 0.38 eV for Mo on Se (−, spin 1/2). Far inside a band, a charge state that wasn't calculated can form first. So may one that the defect doesn't hold at the band's edge. Such a limit can therefore be too hopeful, by up to about 1 eV.", "The remaining notes are on the crystal's structure and ground state.", "At its size, the gap in r²SCAN+rVV10 is typically 20 to 40% too narrow, by our tests, and can be under half the real one."]}, "run_times": {"this_property": ["Our DFT code, r²SCAN single point, 2 runs (6 atoms): 5 s (98 k-points) and 7 s (432 k-points) on 4 vCPUs (AMD EPYC).", "Our DFT code, r²SCAN single point with band energies, 4 runs (6 atoms): from 6 s (243 k-points, bands at 4 k-points) to 13 s (300 k-points, bands at 124 k-points) on 4 vCPUs (AMD EPYC), summing to 35 s.", "Our DFT code, HSE06 single point with band energies (6 atoms, 243 k-points, bands at 1 k-point): 30 s on 16 vCPUs (AMD EPYC).", "Our DFT code, HSE06 single point (6 atoms, 243 k-points): 23 s on 16 vCPUs (AMD EPYC).", "Our DFT code, r²SCAN DFPT Γ-point phonons, permittivity and Born charges with their ground state (6 atoms, 243 k-points, further k-points of its own for the field's response): 23 s on 16 vCPUs (AMD EPYC).", "pydefect, finite-size charge corrections, 120 runs: 2 to 3 s each on 4 vCPUs, summing to 5.0 min.", "Its runs, timed or not, include those on the perfect crystal, and any on an element, but not those behind its hull of competing phases."]}}